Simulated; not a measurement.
{"formula": "Rb2RaTa2O7", "space_group": "I4/mmm", "property": "electric field gradients and quadrupole couplings", "method": {"name": "r²SCAN", "program": "dft", "known_error": "In our tests on 74 crystals, 83 quadrupole couplings of various elements lay typically 10% from the measured ones, and within 25% four times in five, though small ones can be far off."}, "notes": ["The gradients are for atoms at rest. Vzz is the tensor's principal value of largest size. A coupling is the size of eQVzz/h, for the isotope's tabulated quadrupole moment Q (Stone, IAEA, INDC(NDS)-0833, 2021). A site's number counts its element's sites in the structure's order.", "Spin–orbit coupling is left out, which can move the gradients at and beside Ta. In our tests it moved some heavy elements' by next to nothing, and Bi's in Bi₂Se₃ by over half.", "We haven't compared a gradient at Ra with measurement, so the known error doesn't cover it.", "The remaining notes are on the crystal's structure and ground state.", "Nearly all the compounds of Ra from which the hull is built are copies of like elements' compounds, so a missing competing phase is likelier than usual.", "The gap in r²SCAN is typically 20 to 30% too narrow, by our tests.", "With spin–orbit coupling a gap in r²SCAN is usually too narrow, so it needn't be nearer the real one than the gap without."], "structure": {"cell": {"a": 4.051, "c": 22.861}, "sites": [["Rb", "4e", 0, 0, 0.1931], ["Ra", "2a", 0, 0, 0], ["Ta", "4e", 0, 0, 0.4035], ["O", "2b", 0, 0, 0.5], ["O", "4e", 0, 0, 0.3231], ["O", "8g", 0, 0.5, 0.0903]], "relaxed_in": "r²SCAN", "starting_structure": "a guess, made by putting other elements into another crystal's structure, with its cell estimated from like compounds, by learned potentials and a fit to DFT's volumes"}, "values": {"sites": {"Rb": {"Vzz_1e21_V_per_m2": 1.49, "asymmetry": 0.0, "Vzz_axis": "along c (towards a neighbouring O)", "isotope": "87Rb", "quadrupole_coupling_size_MHz": 4.8, "highest_NQR_line_MHz": 2.4}, "Ra": {"Vzz_1e21_V_per_m2": 5.93, "asymmetry": 0.0}, "Ta": {"Vzz_1e21_V_per_m2": -14.1, "asymmetry": 0.0, "isotope": "181Ta", "quadrupole_coupling_size_MHz": 1084, "highest_NQR_line_MHz": 232}, "O1": {"Vzz_1e21_V_per_m2": 3.34, "asymmetry": 0.0, "isotope": "17O", "quadrupole_coupling_size_MHz": 2.07, "highest_NQR_line_MHz": 0.621}, "O2": {"Vzz_1e21_V_per_m2": -1.96, "asymmetry": 0.0, "isotope": "17O", "quadrupole_coupling_size_MHz": 1.21, "highest_NQR_line_MHz": 0.364}, "O3": {"Vzz_1e21_V_per_m2": 3.45, "asymmetry": 0.65, "isotope": "17O", "quadrupole_coupling_size_MHz": 2.13, "highest_NQR_line_MHz": 0.598}}}, "ground_state": {"method": "r²SCAN", "program": "dft", "energy_above_hull_meV_per_atom": 0, "magnetic_order": "none"}, "run_times": {"this_property": ["r²SCAN single point with electric field gradients (12 atoms, 243 k-points): 18 s on 4 vCPUs (Intel Xeon)."]}}